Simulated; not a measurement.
{"fragment": "PF3", "formula": "PF3", "covered_by": "Al*, 12 in the cell, or 11.9 a nm²", "face": "RhAl(110)", "about": "Part of a network of reactions for the thermal atomic layer deposition of RhAl on itself. The slab was cut from the crystal at rev-vdW-DF2's lattice (a = 2.990 Å), and is 6.4 Å thick, with its lowest 50% of atoms held and Al and Rh outermost. In rev-vdW-DF2 it had the lowest surface energy of 8 endings of 5 low-index faces that aren't polar, each in its smallest cell, at chemical potentials midway between those of the film's equilibria with its two neighbouring solids. In rev-vdW-DF2's tests of this slab with Cl, CO and an adatom, a finer k-mesh than the energies' moved an energy of adsorption by up to 0.04 eV (2.3%), a wider cell (where the site was the same) by 0.009 eV (0.5%), and more held layers by 0.06 eV (3.7%), where the percentages are of those energies' mean size.", "method": "Plane-wave PAW DFT in our DFT code. rev-vdW-DF2 made the structures and vibrations, from starts that learned potentials proposed, and r²SCAN+rVV10, optB88-vdW and RPBE are single points on those structures. optB88-vdW is close kin to rev-vdW-DF2, so their agreement shows little. RPBE has no dispersion, so it binds large fragments too weakly, to the slab and to each other. A star marks what is adsorbed. Energies are electronic, with no zero-point energy unless they say so. PET-MAD ran with D3 dispersion. The slab is Al32Rh32, with its lowest 32 atoms held, in a cell of 1.01 nm² by 25 Å, with a dipole correction. Its k-mesh is 2×2 shifted for structures and 3×3 for energies, which are extrapolated from a Gaussian smearing of 0.2 eV. Each energy had a search for lower electronic states. rev-vdW-DF2's also tested for a magnet, and the other methods have spin only where it found one. In a bond or a structure the slab's atoms are marked (s) and the layer's (l), and z is from the slab's highest atom under the layer alone. Atoms count as bonded within 1.22 times the sum of their covalent radii plus 0.1 Å, and hollows of different stacking aren't told apart. Wavenumbers are with the slab held still, so by the reduced mass the stretch of a bond to one of its atoms is too low, by up to about half where that atom is much the lighter. The layer is held still too, so the stretch of a heavy atom's bond to one of its light atoms can be several times too low. The layer serves as the surface. Its atoms stay near their places in the lowest arrangement found in which all touch the slab, and none of the slab's moves by over about 1.8 Å. Each energy is taken against that layer alone. Whatever the equation names is added to the whole layer. Whether such a layer would form, or last at a process's temperature, isn't tested here.", "the_layer_alone_in_rev-vdW-DF2": {"copies_by_their_bonds": {"Al to 2 Al and 2 Rh": 8, "Al to 2 Al": 4}, "contacts_of_bonding_length_between_copies": {"Al–Al": 20}}, "known_errors": ["Against 9 binding energies of H, O and small molecules on Ru, Rh and Ir, derived from measurements, the mean absolute error was 0.33 eV (29% of the mean size) in rev-vdW-DF2, 0.49 (43%) in r²SCAN+rVV10, 0.33 (29%) in optB88-vdW and 0.29 (25%) in RPBE. In rev-vdW-DF2, all of them were too strong. RPBE's error is mostly that of NH₃ and two alkanes, which it binds too weakly or not at all. In rev-vdW-DF2, 7 differences between them of over 0.2 eV (0.61 on average) were 25% off, and 100% had the right sign. So rev-vdW-DF2 missed our pass mark (0.2 eV and 25%, with differences under 50% off and 85% right in sign). Trends between faces are barely tested. No measured case had a halogen, a precursor or a large ligand, or was on Mo or a compound.", "That check is of clean faces. Among spectators only two values were checked, water's binding among O on Ru and CO's barrier to burning among O on Rh (with 0.44 of a layer, against the measured 0.5), and the mean absolute error was 0.18 eV (20% of the mean size) in rev-vdW-DF2, 0.33 (37%) in r²SCAN+rVV10, 0.18 (21%) in optB88-vdW and 0.27 (30%) in RPBE. These are too few for a pass.", "A lower arrangement may exist. A fragment that is no step's reactant has seldom had such a start.", "Of 161 random states and tops on covered faces, a search twice as long from another seed found one lower by over 0.1 eV for 29 (18%), by 1.12 eV at most, and only a higher one for 25. It found one for 1 of the 2 that had none.", "In 14 random cases with no spin in the narrower cells, VASP's r²SCAN+rVV10 gave the saddles' heights over their two ends within 0.008 eV of this program's on average (1.0% of their mean size), and 0.04 eV at worst."], "search": "The learned potential PET-MAD relaxed 112 starts, and then 64 changes to the lowest. Another learned potential relaxed the lowest again, with more starts. DFT relaxed 5 of the proposed structures.", "reaction": "PF3(g) → PF3*", "its_energy_eV": {"covered": {"rev-vdW-DF2": -0.33, "r²SCAN+rVV10": -0.57, "optB88-vdW": -0.34, "RPBE": 0.16, "range": "0.73 eV, 209% of their mean size (0.24 eV without RPBE)", "signs": "differ, but only by RPBE's"}, "clean": {"rev-vdW-DF2": -1.74, "r²SCAN+rVV10": -2.14, "optB88-vdW": -1.7, "RPBE": -1.19}}, "rise_from_the_clean_face_eV": {"rev-vdW-DF2": 1.41, "r²SCAN+rVV10": 1.57, "optB88-vdW": 1.36, "RPBE": 1.35, "range": "0.22 eV, 15% of their mean size (0.21 eV without RPBE)", "signs": "agree"}, "in_rev-vdW-DF2": {"bonded": "P to 1 Al", "bonded_on_the_clean_face": "P to 1 Rh", "bonds_to_the_slab_Å": {"P2–Al(l)": [2.4]}, "own_bonds_Å": {"F1–P2": 1.59, "P2–F3": 1.58, "P2–F4": 1.58}, "bader_charge_e": -0.47, "bader_charges_e": {"F1": -0.8, "P2": 1.94, "F3": -0.8, "F4": -0.8}, "work_function_eV": {"the_layer_alone": 4.58, "with_it": 4.68}, "wavenumbers_cm-1": "30 37 56 122 142 145 296 348 461 777 791 823", "structure_Å": "F1 0.00 0.00 5.22; P2 0.72 1.02 4.23; F3 2.15 0.93 4.91; F4 0.16 2.33 4.91; Al(l) 0.32 0.45 1.94"}, "run_times": ["a search for a fragment's layers with the learned potential PET-MAD (84 atoms): 952 s on 16 vCPUs (AMD EPYC).", "anneals by molecular dynamics, and relaxations with a learned potential, and not DFT (76 atoms): 121 s on one shared H100.", "relaxations with a learned potential, and not DFT, 2 runs (76 to 80 atoms): 1 to 20 s each on one shared H100.", "rev-vdW-DF2 relaxation of a slab in our DFT code, 9 runs (76 to 80 atoms): 30 to 126 s each on 16 vCPUs (AMD EPYC).", "rev-vdW-DF2 single point on a slab in our DFT code, with a search for lower electronic states, 4 runs (76 to 80 atoms): 47 to 539 s each on 16 vCPUs (AMD EPYC, Intel Xeon).", "a search for a fragment's poses with the learned potential PET-MAD (80 atoms): 1,003 s on 16 vCPUs (Intel Xeon).", "r²SCAN+rVV10 single point on a slab in our DFT code, with a search for lower electronic states, 2 runs (76 to 80 atoms): 81 to 116 s each on 16 vCPUs (AMD EPYC).", "optB88-vdW single point on a slab in our DFT code, with a search for lower electronic states, 2 runs (76 to 80 atoms): 37 to 60 s each on 16 vCPUs (AMD EPYC).", "RPBE single point on a slab in our DFT code, with a search for lower electronic states, 2 runs (76 to 80 atoms): 22 to 40 s each on 16 vCPUs (AMD EPYC, Intel Xeon).", "rev-vdW-DF2 force constants of an adsorbate by finite differences in our DFT code (80 atoms): 683 s on 16 vCPUs (Intel Xeon)."]}